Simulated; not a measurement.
{"formula": "La2Co3", "space_group": "Cmce", "property": "magnetocrystalline anisotropy and orbital moments", "method": {"name": "r²SCAN with spin–orbit coupling, in the projected form, by second variation, summed by tetrahedra, without the spins' canting", "program": "dft", "known_error": "On 20 ferromagnetic metals in our tests, given their measured structures and orders, it had the measured easy direction for 16 and the anisotropy constant within a factor of two for 10, but another order can reverse its sign. r²SCAN has no unique form for spins that can tilt. On 60 random magnets with small cells, in the DFT code but with smearing, older PAW data and coarser k-meshes, the spin–orbit part in its multicollinear form, which we trust less, differed from the projected form's by a median of 21%, and had the other sign for 6."}, "notes": ["The anisotropy is for 0 K, and includes the dipolar energy. We haven't tested the orbital moments against measurements.", "The remaining notes are on the crystal's structure and ground state.", "r²SCAN can give a metal moments that are too large, or that the real one lacks, and can choose the wrong order."], "structure": {"cell": {"a": 4.804, "b": 10.465, "c": 7.946}, "sites": [["La", "8f", 0, 0.1569, 0.4118], ["Co", "4a", 0, 0, 0], ["Co", "8e", 0.25, 0.4317, 0.25]], "relaxed_in": "r²SCAN", "starting_structure": "a measured one from the Crystallography Open Database"}, "values": {"anisotropy_constant_MJ_per_m3": 0.3, "anisotropy_energy_meV_per_magnetic_atom": 0.062, "easy_axis": "b", "hard_axis": "a", "direction_is_clear_of_the_k_point_error": true, "orbital_moments_μB": {"spins along b": {"La": -0.014, "Co1": 0.072, "Co2": 0.074}, "spins along c": {"La": -0.011, "Co1": 0.069, "Co2": 0.07}}}, "ground_state": {"method": "r²SCAN", "program": "dft", "energy_above_hull_meV_per_atom": null, "magnetic_order": "antiferromagnetic"}, "notes_on_the_results": {"notes": ["In the calculated order, spins are parallel out to 4.86 Å, and opposed in all of the Co1–Co2 pairs at 5.08 Å and in all of the Co2–Co2 pairs at 5.23 Å. An element's sites are numbered as they come in the structure. The real crystal's pattern can be another.", "Spin–orbit coupling is added to the collinear state by second variation. In r²SCAN the spin moments within atomic spheres are La ±0.17, Co1 ±1.61, Co2 ±1.65 μB.", "The easiest direction is b. Spins along c cost 0.062 meV per magnetic atom more, and along a, the hardest, 0.117. The barrier between the first two is K = 0.300 MJ/m³, to within about 0.047 from the k-points and how they are summed.", "In meV per magnetic atom, the energy along c less that along b is made of +0.115 from spin–orbit coupling in second variation with smearing, −0.020 from removing the smearing and −0.033 from the dipolar fields between the atoms (without a sample's shape). Half the change in each element's spin–orbit energy is La −0.068, Co +0.184. That splits what two elements cause together equally between them, and would add up to the first part if second order were exact.", "Orbital moments are means over a site's atoms, projected on orthogonalised (Löwdin) atomic orbitals, in second variation, and positive where parallel to the atom's spin.", "The dipolar part is summed over the spin density of the run without spin–orbit coupling. It leaves out each atom's field on itself, taking an atom to be all the points that lie nearest to it.", "In its projected form, r²SCAN sees the spin density only along the direction that is being tested, so a tilt of the spins away from that direction has no exchange field. Symmetry lets the spins cant when they lie along some of these directions. The projected form leaves out the energy of that canting, which can exceed the whole anisotropy, and reverse its sign.", "The finest k-mesh has 864 points. The directions' energies are summed on it by tetrahedra, which have no smearing but converge more slowly with the k-mesh. The density, the spin and orbital moments and the elements' shares have a Gaussian smearing of 0.1 eV. The PAW data and the cutoff, of 561 eV, are the defaults of the DFT code.", "The remaining notes are on the crystal's structure and ground state.", "The energy above the hull isn't given."]}, "run_times": {"this_property": ["r²SCAN single point (20 atoms, 108 k-points, spin-polarised): 60 s on 8 vCPUs (Intel Xeon).", "NumPy and SciPy, dipolar sum over the spin density: 13 s on 8 vCPUs (Intel Xeon).", "r²SCAN single point with force-theorem magnetic anisotropy, continued from the converged state (20 atoms, 108 k-points, 864-point k-mesh for the non-self-consistent bands, spin-polarised): 20 min on 8 vCPUs (Intel Xeon).", "Together these used 2.9 vCPU-hours."]}}